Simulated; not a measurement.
{"formula": "MgMn2F6", "space_group": "P4_2/mnm", "property": "magnetic ground state among collinear orders", "method": {"name": "r²SCAN+U (U = 1.7 eV on Mn)", "program": "dft", "known_error": "On oxides and halides with a U in our tests, it told rightly whether a magnet has a net moment or is an antiferromagnet in 158 of 184, missed measured ordered moments by 0.3 μB on average, and gave an order to 10 of 11 that really have none. Its competing phases and elements may have used one too. Put on one zero, their energies agreed within 0.13 meV per atom in nine of ten, but about one magnetic run in fifty ended in another state."}, "notes": ["The moments are spins alone, and a site's is that within a sphere whose radius is about 0.4 of its atom's shortest bond.", "A label such as F1 counts that element's sites, in the structure's order.", "In our tests on five chlorides and bromides, the gap in r²SCAN with a U was up to 1.5 eV too narrow. We have tested no fluoride, whose gap may be several eV too narrow."], "caution": "Some of these results are doubtful; see the notes after them.", "structure": {"cell": {"a": 4.803, "c": 9.665}, "sites": [["Mg", "2a", 0, 0, 0], ["Mn", "4e", 0, 0, 0.3338], ["F", "4f", 0.2934, 0.2934, 0], ["F", "8j", 0.3091, 0.3091, 0.3423]], "relaxed_in": "r²SCAN+U (U = 1.7 eV on Mn)", "starting_structure": "a guess, made by putting other elements into another crystal's structure, and relaxing or resizing it with learned potentials"}, "values": {"magnetic_order": "antiferromagnetic", "kind_of_order_is_decided_in_this_method": true, "net_moment_μB_per_formula_unit": 0.0, "site_moments_μB": {"Mn": [4.26, -4.26], "F1": [0.05, -0.05]}, "list_of_orders": [{"order": "the ground state's order (spins opposed in none of the Mn–Mn pairs at 3.21 Å and all at 3.76 Å)", "energy_meV_per_magnetic_atom": -7.3}, {"order": "spins opposed in all of the Mn–Mn pairs at 3.21 Å and all at 3.76 Å", "energy_meV_per_magnetic_atom": -7.0}, {"order": "spins opposed in none of the Mn–Mn pairs at 3.21 Å, half at 3.76 Å and all at 6.45 Å", "energy_meV_per_magnetic_atom": -3.9}, {"order": "spins opposed in none of the Mn–Mn pairs at 3.21 Å, half at 3.76 Å and none at 6.45 Å", "energy_meV_per_magnetic_atom": -3.9}, {"order": "parallel spins", "energy_meV_per_magnetic_atom": 0}]}, "ground_state": {"method": "r²SCAN+U", "program": "dft", "energy_above_hull_meV_per_atom": 6}, "notes_on_the_results": {"notes": ["By their coarse meshes of k-points, the list's energies can be several meV off.", "Spins are parallel out to 3.21 Å, and opposed in all of the Mn–Mn pairs at 3.76 Å and in none at 4.80 Å. The spins form alternating (100) layers, 2.4 Å apart.", "This is the lowest state found from 14 collinear starts. The list's distances and energies, per Mn, are from rougher runs with fewer k-points, on the structure relaxed from parallel spins. With the full k-points, and relaxed only where that promised a gain, this state lies 7.3 meV per Mn below parallel spins. Relaxing this order promised next to no gain, so its structure is the one to which the parallel start relaxed. The list leaves out further states, from −3.4 up."]}}